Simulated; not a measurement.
{"material": "amorphous SiO₂/largely crystalline HfO₂ with an oxide layer of 50% Be and 50% C, at 3.6×10¹⁴ cations/cm²", "family": "thinner and thicker dipole layers between amorphous silica and largely crystalline hafnia", "design": {"dopant": "Be", "codopant": "C", "share": 50, "cations": 4}, "added_cations_1e14_per_cm2": {"Be": 1.81, "C": 1.81}, "method": "Learned potentials made this structure. NEP89 quenched the two films, and PET-MAD relaxed them, and then, with every mass set to 25 u, melted the middle of the stack at 5000 K, held it at 3200 K for 4.5 ps, cooled it to 1400 K in 9 ps and then to 100 K, and relaxed it. r²SCAN at 500 eV (PAW, Γ point, dipole correction) then relaxed it for up to 12 steps, towards 0.12 eV/Å. Atoms tagged 0 stayed where the potentials put them, and those tagged 2 moved as one body. The undoped stacks' and crystalline oxides' values were calculated beforehand in the DFT code, with the same PAW files. A threshold shift is the vacuum step of a blank, which is the same stack with a layer of HfO₂, less this stack's. In trials with C alone, at eight cations a cell, no chain of bonds joined the silica to the hafnia in 12 of 16 cells. The shift of such a cell is that of two separate faces with the oxide between them, and not of a bonded gate stack. About half of the carbon was free CO₂. The blank's layer has as many cations as this one. What HSE06 adds to the blank is taken from a blank with eight. No cell was tested for whether bonds still join the silica to the hafnia.", "check_against_measurements": "At this dose the method failed its check. With La, Al and Y, mean shifts from the blank were 0.165 V off, where predicting no shift gives 0.166, though the three came out in the measured order. From the stack with no layer, which wasn't the check's zero, they were 0.05 V off. The measured values were interpolated or scaled from other doses, and the other elements and quantities are unchecked at this one. No measured shift was compared for Be. No measured shift was compared for C.", "limits": "There is no silicon channel, gate metal or fixed charge, and the layer was put at the interface by hand. The potentials have no explicit long-range electrostatics. PET-MAD's energies favour large dipoles more than r²SCAN's do, so it probably exaggerates differences between layers. The slab's free faces can set its gap. The melt's height is fixed by an assumed volume for each oxide, which the added thickness mostly repeats.", "note": "This is one small glass. Its step scatters from glass to glass by 0.6 to 1.2 V, depending on the layer, so only the mean of many is a prediction. A state's shares are as the DFT code divides it among the atoms, and another division would give other shares.", "zero_of_the_shifts": "The blank only adds HfO₂ to HfO₂, which should shift nothing, yet its vacuum step lies 0.21 ± 0.05 V from that of the stack with no layer, for an unknown cause. So the zero of these shifts is unsure by about that much, and those from the blank were mostly more negative than the measured ones. This layer's mean shift is negative from the blank and positive from the stack with no layer, so the calculation doesn't show which way it moves a threshold.", "threshold_shift_of_all_cells_V": {"mean": -0.078, "standard_error": 0.097, "cells": 120, "mean_from_the_stack_with_no_layer": 0.145}, "r2SCAN": {"vacuum_step_hafnia_less_silica_eV": -2.533, "slab_gap_eV": 2.473, "highest_filled_state_shares": {"O": 0.94, "Si": 0.04, "Hf": 0.0, "Be": 0.02, "C": 0.0}, "lowest_empty_state_shares": {"O": 0.39, "Si": 0.0, "Hf": 0.61, "Be": 0.0, "C": 0.0}, "threshold_shift_V": 1.157, "largest_force_left_eV_per_angstrom": 0.043, "dopants": {"Be": {"effective_coordination_number": 2.73, "oxygen_bond_angstrom": 1.53, "share_of_its_oxygens_on_Si": 0.5, "share_of_its_oxygens_on_Hf": 0.67}, "C": {"effective_coordination_number": 2.97, "oxygen_bond_angstrom": 1.281, "share_of_its_oxygens_on_Si": 0.17, "share_of_its_oxygens_on_Hf": 0.83}}, "Si_O_Si_bridges": 45, "oxygens_on_one_Si": 7, "O_O_bonds": 0}, "structure_from_the_learned_potentials": {"cell_angstrom": [10.5, 10.5, 28.0], "elements": "O O O O Si O O Si O O O Si O O Si O O Si O O O O O O O O O O Si O Si O Si O O Si O Si O O O O Si O Si O O Si O O Si Si Si O O Si O O O O O Si Si O Si Si O Si Si Si O O O O O O O O O O Hf Hf Hf Hf Hf O Hf O O Hf Hf O O O O O O O O Hf O O O Hf Hf O Hf O O Hf Hf O Hf O O Hf O O O O O O Hf O O Hf Hf Hf O O Hf Hf Hf O Hf O O O O O O O O O Be O O Be O O O O C C", "tags": "0100001010110000100011001011011001110111011010101010100011111110001101102121212122212111221212222211221212211112222121111221121121112222111112211111111111", "positions_angstrom": [[1.927, 1.31, 7.793], [6.405, 7.227, 11.587], [3.949, 4.829, 6.022], [0.362, 1.265, 5.672], [1.901, 1.433, 6.16], [4.692, 8.739, 5.538], [3.632, 3.155, 15.622], [2.369, 4.428, 6.152], [0.989, 1.449, 12.272], [0.579, 6.617, 7.595], [0.642, 6.572, 11.913], [2.67, 6.282, 15.662], [9.398, 4.539, 7.373], [5.057, 4.369, 8.222], [8.849, 8.543, 6.217], [2.846, 0.21, 5.645], [0.868, 9.213, 12.13], [0.757, 1.27, 8.909], [10.086, 7.746, 5.496], [2.122, 8.178, 6.016], [9.375, 0.414, 11.4], [8.707, 5.548, 11.776], [7.41, 8.107, 5.584], [7.438, 3.297, 8.598], [5.258, 2.781, 10.277], [5.612, 6.641, 6.831], [4.923, 7.864, 9.608], [2.724, 7.836, 10.763], [5.364, 5.053, 6.791], [0.38, 4.012, 12.032], [4.274, 2.745, 11.54], [6.166, 9.104, 7.656], [8.04, 3.655, 7.121], [2.756, 3.029, 11.075], [0.057, 5.164, 9.717], [9.015, 7.99, 9.366], [9.86, 1.13, 8.105], [0.458, 0.1, 11.443], [4.455, 1.188, 12.121], [0.554, 2.552, 9.869], [2.357, 2.89, 5.598], [8.135, 9.081, 10.203], [7.39, 6.158, 10.947], [6.804, 4.389, 6.31], [1.185, 2.831, 11.328], [1.598, 4.3, 7.607], [4.614, 9.01, 12.011], [5.981, 8.136, 6.348], [6.764, 0.117, 11.863], [1.528, 5.65, 5.397], [5.211, 10.365, 11.427], [9.491, 1.085, 6.517], [6.094, 3.841, 9.367], [8.904, 10.156, 6.066], [3.611, 9.394, 7.844], [0.962, 7.053, 6.078], [4.423, 3.549, 12.957], [0.038, 8.073, 9.933], [8.2, 6.63, 9.599], [1.112, 0.103, 9.964], [6.523, 4.889, 10.47], [8.146, 9.889, 11.571], [4.51, 7.525, 11.195], [8.875, 8.168, 7.791], [4.966, 9.235, 8.734], [0.256, 5.11, 8.111], [4.165, 6.117, 11.913], [10.255, 5.357, 11.327], [3.306, 9.262, 6.244], [1.196, 7.885, 11.129], [5.107, 10.46, 9.802], [8.444, 2.309, 6.297], [2.588, 6.565, 22.541], [2.367, 0.092, 18.904], [2.584, 1.315, 22.544], [2.662, 0.762, 14.242], [6.086, 9.005, 22.6], [9.675, 2.418, 17.755], [4.333, 1.355, 20.59], [2.456, 7.868, 15.85], [9.587, 5.194, 21.07], [4.336, 2.608, 22.174], [0.837, 7.857, 22.171], [10.446, 3.92, 16.566], [7.835, 7.858, 22.171], [9.624, 0.126, 14.016], [0.99, 6.525, 18.498], [3.838, 0.228, 16.588], [7.835, 1.358, 20.589], [0.836, 2.607, 22.172], [0.819, 1.297, 18.466], [2.587, 9.005, 22.603], [9.604, 0.102, 18.889], [0.838, 4.079, 20.783], [0.832, 1.356, 20.588], [2.587, 3.756, 22.601], [9.585, 6.562, 22.542], [7.833, 6.607, 20.587], [3.886, 5.824, 16.737], [2.713, 9.272, 17.289], [6.084, 6.564, 22.541], [9.586, 3.753, 22.595], [2.59, 7.791, 18.728], [2.589, 10.444, 21.075], [9.428, 9.426, 17.068], [6.086, 1.315, 22.544], [6.086, 5.194, 21.071], [7.256, 3.384, 18.107], [9.734, 5.375, 18.809], [7.784, 5.266, 17.976], [4.291, 1.833, 14.404], [7.836, 9.33, 20.784], [6.086, 10.444, 21.074], [9.587, 9.002, 22.595], [6.087, 3.756, 22.598], [7.912, 1.612, 18.458], [4.334, 6.605, 20.585], [6.582, 8.536, 15.801], [4.727, 8.603, 17.69], [5.846, 0.9, 15.097], [5.971, 5.609, 18.958], [4.336, 4.078, 20.784], [4.336, 7.856, 22.172], [9.264, 8.73, 15.064], [4.512, 2.734, 18.328], [7.837, 2.608, 22.172], [5.765, 10.239, 16.71], [3.353, 3.856, 17.409], [4.336, 9.328, 20.785], [2.688, 5.286, 18.96], [0.84, 1.057, 14.646], [4.385, 6.796, 18.482], [9.588, 10.443, 21.072], [0.84, 9.33, 20.785], [2.587, 5.193, 21.071], [7.836, 4.08, 20.783], [5.993, 0.556, 18.771], [8.805, 4.87, 16.316], [1.581, 2.982, 17.737], [8.033, 7.86, 17.387], [0.706, 0.167, 16.575], [9.586, 1.311, 22.544], [0.835, 6.604, 20.587], [1.36, 5.534, 16.546], [4.797, 1.535, 19.094], [0.262, 8.19, 17.752], [8.505, 8.985, 12.989], [3.842, 5.239, 13.069], [7.842, 0.262, 16.955], [2.957, 5.648, 14.261], [0.365, 2.87, 14.988], [6.598, 6.438, 16.55], [9.136, 9.437, 14.026], [7.048, 7.61, 16.535]]}, "structure_after_r2SCAN": {"cell_angstrom": [10.5, 10.5, 28.0], "elements": "O O O O Si O O Si O O O Si O O Si O O Si O O O O O O O O O O Si O Si O Si O O Si O Si O O O O Si O Si O O Si O O Si Si Si O O Si O O O O O Si Si O Si Si O Si Si Si O O O O O O O O O O Hf Hf Hf Hf Hf O Hf O O Hf Hf O O O O O O O O Hf O O O Hf Hf O Hf O O Hf Hf O Hf O O Hf O O O O O O Hf O O Hf Hf Hf O O Hf Hf Hf O Hf O O O O O O O O O Be O O Be O O O O C C", "tags": "0100001010110000100011001011011001110111011010101010100011111110001101102121212122212111221212222211221212211112222121111221121121112222111112211111111111", "positions_angstrom": [[1.927, 1.31, 7.793], [6.433, 7.226, 11.589], [3.949, 4.829, 6.022], [0.362, 1.265, 5.672], [1.901, 1.433, 6.16], [4.692, 8.739, 5.538], [3.984, 3.245, 15.505], [2.369, 4.428, 6.152], [1.019, 1.448, 12.238], [0.579, 6.617, 7.595], [0.64, 6.579, 11.919], [3.014, 6.439, 15.504], [9.398, 4.539, 7.373], [5.057, 4.369, 8.222], [8.849, 8.543, 6.217], [2.846, 0.21, 5.645], [0.892, 9.224, 12.122], [0.757, 1.27, 8.909], [10.086, 7.746, 5.496], [2.122, 8.178, 6.016], [9.39, 0.429, 11.41], [8.72, 5.529, 11.776], [7.41, 8.107, 5.584], [7.438, 3.297, 8.598], [5.284, 2.74, 10.239], [5.612, 6.641, 6.831], [4.926, 7.856, 9.589], [2.726, 7.834, 10.772], [5.364, 5.053, 6.791], [0.415, 4.013, 12.016], [4.334, 2.71, 11.521], [6.166, 9.104, 7.656], [8.04, 3.655, 7.121], [2.802, 3.0, 11.1], [0.074, 5.167, 9.72], [9.021, 7.983, 9.362], [9.86, 1.13, 8.105], [0.466, 0.094, 11.414], [4.529, 1.163, 12.125], [0.585, 2.557, 9.861], [2.357, 2.89, 5.598], [8.166, 9.08, 10.211], [7.4, 6.143, 10.95], [6.804, 4.389, 6.31], [1.228, 2.846, 11.303], [1.598, 4.3, 7.607], [4.612, 8.973, 12.009], [5.981, 8.136, 6.348], [6.788, 0.043, 11.905], [1.528, 5.65, 5.397], [5.243, 10.318, 11.433], [9.491, 1.085, 6.517], [6.099, 3.838, 9.358], [8.904, 10.156, 6.066], [3.611, 9.394, 7.844], [0.962, 7.053, 6.078], [4.547, 3.542, 12.9], [0.048, 8.072, 9.932], [8.214, 6.622, 9.606], [1.115, 0.092, 9.946], [6.54, 4.87, 10.473], [8.186, 9.869, 11.587], [4.497, 7.504, 11.155], [8.875, 8.168, 7.791], [4.966, 9.235, 8.734], [0.256, 5.11, 8.111], [4.204, 6.04, 11.755], [10.266, 5.356, 11.323], [3.306, 9.262, 6.244], [1.198, 7.881, 11.123], [5.129, 10.444, 9.816], [8.444, 2.309, 6.297], [3.023, 6.748, 22.348], [2.827, 0.278, 18.685], [3.019, 1.499, 22.351], [2.818, 0.806, 14.18], [6.52, 9.189, 22.407], [10.091, 2.58, 17.595], [4.768, 1.539, 20.397], [2.805, 8.032, 15.66], [10.021, 5.377, 20.877], [4.771, 2.792, 21.981], [1.272, 8.041, 21.979], [10.854, 4.078, 16.414], [8.27, 8.041, 21.979], [9.718, 0.162, 14.049], [1.399, 6.702, 18.322], [4.269, 0.417, 16.278], [8.27, 1.541, 20.396], [1.271, 2.791, 21.98], [1.231, 1.442, 18.265], [3.021, 9.189, 22.411], [10.009, 0.274, 18.721], [1.272, 4.263, 20.591], [1.267, 1.54, 20.395], [3.021, 3.94, 22.409], [10.02, 6.746, 22.349], [8.268, 6.791, 20.394], [4.267, 6.006, 16.548], [3.128, 9.467, 17.05], [6.519, 6.748, 22.349], [10.021, 3.937, 22.402], [3.001, 7.983, 18.495], [3.023, 10.627, 20.882], [9.821, 9.553, 16.881], [6.52, 1.499, 22.351], [6.521, 5.378, 20.878], [7.687, 3.551, 17.947], [10.152, 5.532, 18.641], [8.204, 5.444, 17.788], [4.527, 1.777, 14.403], [8.27, 9.514, 20.591], [6.521, 10.628, 20.881], [10.021, 9.186, 22.402], [6.521, 3.939, 22.406], [8.332, 1.777, 18.278], [4.769, 6.789, 20.392], [7.024, 8.68, 15.618], [5.121, 8.794, 17.454], [6.278, 1.026, 14.898], [6.386, 5.8, 18.762], [4.77, 4.262, 20.592], [4.77, 8.04, 21.979], [9.684, 8.662, 14.938], [4.936, 2.915, 18.163], [8.271, 2.792, 21.98], [6.227, 10.393, 16.496], [3.761, 4.021, 17.246], [4.771, 9.512, 20.592], [3.126, 5.48, 18.785], [1.004, 1.154, 14.449], [4.792, 6.983, 18.276], [10.022, 10.627, 20.879], [1.275, 9.514, 20.592], [3.021, 5.377, 20.879], [8.27, 4.264, 20.59], [6.408, 0.726, 18.58], [9.216, 5.02, 16.152], [1.989, 3.156, 17.603], [8.407, 7.963, 17.243], [1.069, 0.275, 16.43], [10.021, 1.495, 22.352], [1.27, 6.788, 20.394], [1.734, 5.714, 16.424], [5.213, 1.697, 18.899], [0.595, 8.346, 17.67], [8.654, 8.988, 12.989], [4.006, 5.177, 12.948], [8.263, 0.408, 16.785], [3.198, 5.703, 14.148], [0.707, 2.983, 14.864], [6.994, 6.565, 16.327], [9.358, 9.426, 13.981], [7.452, 7.733, 16.353]]}, "run_times": ["melt and quench of 2 cells with the learned potential PET-MAD, 64 runs (154 atoms): 2,190 to 4,213 s each on 4 vCPUs (AMD EPYC, Intel Xeon).", "r²SCAN relaxation, 121 runs (154 atoms): 111 to 4,008 s each on 16 vCPUs (AMD EPYC, Intel Xeon).", "HSE06 single point, 4 runs (154 atoms): 328 to 388 s each on 16 vCPUs (AMD EPYC)."]}